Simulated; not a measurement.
{"formula": "Mg3AgAl3Ge2", "space_group": "P-62m", "property": "Bader charges", "method": {"name": "r²SCAN, with Bader's analysis of the density", "program": "our DFT code", "known_error": "In our tests on over 100 crystals, our DFT code's and VASP's mean charges of an element differed by 0.01 e in the median, and by about 0.3 e at most, in perchlorates, where our DFT code's match a calculation with all the electrons."}, "notes": ["A Bader charge is not an oxidation state: in a salt it's usually smaller, and in an alloy it also counts how the atoms share the space.", "Our own script averages the atoms' charges, and gives any maximum of the density on a bond between two like atoms of a non-metal or metalloid to those atoms.", "Electrons between the atoms, as in an electride, count as an atom's unless the density has a maximum there."], "structure": {"cell": {"a": 6.742, "c": 4.143}, "sites": [["Mg", "3f", 0.412, 0, 0], ["Ag", "1a", 0, 0, 0], ["Al", "3g", 0.7527, 0, 0.5], ["Ge", "2d", "1/3", "2/3", 0.5]], "relaxed_in": "r²SCAN", "starting_structure": "a calculated one from the Alexandria database"}, "values": {"mean_charges_e": {"Mg": 1.6, "Ag": -2.98, "Al": 1.19, "Ge": -2.69}, "mean_basin_volumes_Å3": {"Mg": 6.5, "Ag": 34.2, "Al": 12.1, "Ge": 36.6}}, "ground_state": {"method": "r²SCAN", "program": "our DFT code", "energy_above_hull_meV_per_atom": 39, "magnetic_order": "none"}, "run_times": {"this_property": ["Our DFT code, r²SCAN single point with Bader charges (9 atoms, 768 k-points): 24 s on 4 vCPUs (AMD EPYC)."]}}